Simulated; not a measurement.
{"material": "Ni(111) on SnO(001) (litharge structure)", "family": "metal films on ceramics with which they would react", "design": {"metal": "Ni(111)", "substrate": "SnO(001)"}, "interface": "Ni(111) on SnO(001) (litharge structure)", "metal_structure": "fcc", "model": "A clean film on a clean face, at 0 K. It is strained to a common cell with at least six of its atoms to a layer, and never to a smaller one or a multiple of that, even where the two lattices match, so it usually meets the face at many different sites. The work of adhesion is the work to part them, or twice the metal's surface energy if that is less. The contact angle follows from it by the Young–Dupré equation.", "method": "r²SCAN+rVV10 with PAW at 450 eV, in the DFT code. The learned potential PET-MAD searched for the face's reconstruction and the film's placing, and DFT relaxed the lowest that it found, with the ceramic's lower half held and the film's outer layers rigid. There is no dipole correction. Each material's crystal and surface energy, and an insulator's band edges, were calculated once beforehand, and aren't among this design's timed runs.", "check_against_measurements": {"summary": "This method failed its check. On 45 pairs that would react, changes in the work of adhesion were 1.3 J/m² from those of liquid drops, mostly read at second hand, where 0.45 was allowed and predicting none gives 0.94. Under half of the large changes had the right sign. The drops' works were divided by 0.78, for temperature. A real drop lies on the products of its reaction, while this film lies on the unreacted crystal. The angle was not scored, and the height and any barrier are unchecked.", "properties": {}}, "warnings": ["A barrier below about 1 eV may be no barrier at all, since r²SCAN's Fermi level stops near its own conduction edge, which lies up to 0.8 eV below HSE06's.", "The pair was screened for reactions by a potential with no spin, which can miss this metal's."], "caution": "Some of these results are doubtful; see the notes after them.", "work_of_adhesion_J_per_m2": 1.81, "work_to_part_J_per_m2": 1.81, "work_to_part_before_sides_relax_J_per_m2": 1.84, "work_to_part_by_PET_MAD_J_per_m2": 1.69, "given_back_as_sides_relax_J_per_m2": {"film": 0.02, "ceramic": 0.01}, "contact_angle_degrees": 106, "metal_surface_energy_J_per_m2": 2.47, "ceramic_surface_energy_mean_of_both_faces_J_per_m2": 0.26, "first_layer_above_highest_ceramic_atom_angstrom": 2.21, "first_layer_to_nearest_ceramic_atom": {"Ni–Sn": {"least_angstrom": 2.37, "mean_angstrom": 2.7, "film_atoms": 17, "film_atoms_near_the_least": 12, "near_means_within_angstrom": 0.35}, "Ni–O": {"least_angstrom": 3.4, "mean_angstrom": 3.56, "film_atoms": 17, "film_atoms_near_the_least": 15, "near_means_within_angstrom": 0.35}}, "in_the_top_angstrom_of_a_cell_of_the_bare_face": "1 Sn", "area_angstrom2": 86.3, "film_principal_strains": [0.0185, -0.0419], "angle_as_laid_between_film_shortest_in_plane_bond_and_face_shortest_repeat_degrees": 10.3, "k_mesh": [3, 3, 1], "electron_barrier_with_HSE06_edges_eV": -0.16, "ceramic_HSE06_gap_on_its_mesh_eV": 0.25, "barrier_range_over_the_middle_atoms_eV": 0.07, "barrier_definition": "The bulk's HSE06 conduction edge, lined up on the electrostatic potential at the slab's middle atoms, less the slab's r²SCAN+rVV10 Fermi level. The range is the span of those atoms' line-ups. That span is between single sites of a thin, relaxed slab, and isn't the mean's error. In 173 test designs the innermost atoms alone moved the mean by at most about 0.25 eV.", "bulk_HSE06_and_r2SCAN_edges_seconds_on_16_CPUs": 43, "crystals": ["SnO is indexed in P4/nmm, with a = 3.793 Å, c = 4.761 Å, as DFT relaxed it. It started from the Crystallography Open Database's entry 1100021, which PET-MAD relaxed first."], "structure_relaxed_by_PET_MAD": {"cell_angstrom": [[3.793, 7.586, 0.0], [-7.586, 7.586, 0.0], [0.0, 0.0, 26.632]], "elements": ["Sn", "Sn", "Sn", "Sn", "Sn", "Sn", "O", "O", "O", "O", "O", "O", "O", "O", "O", "O", "O", "O", "Sn", "Sn", "Sn", "Sn", "Sn", "Sn", "Sn", "Sn", "Sn", "Sn", "Sn", "Sn", "O", "O", "O", "O", "O", "O", "O", "O", "O", "O", "O", "O", "Sn", "Sn", "Sn", "Sn", "Sn", "Sn", "Ni", "Ni", "Ni", "Ni", "Ni", "Ni", "Ni", "Ni", "Ni", "Ni", "Ni", "Ni", "Ni", "Ni", "Ni", "Ni", "Ni", "Ni", "Ni", "Ni", "Ni", "Ni", "Ni", "Ni", "Ni", "Ni", "Ni", "Ni", "Ni", "Ni", "Ni", "Ni", "Ni", "Ni", "Ni", "Ni", "Ni", "Ni", "Ni", "Ni", "Ni", "Ni", "Ni", "Ni", "Ni", "Ni", "Ni", "Ni", "Ni", "Ni", "Ni", "Ni", "Ni", "Ni", "Ni", "Ni", "Ni", "Ni", "Ni", "Ni", "Ni", "Ni", "Ni", "Ni", "Ni", "Ni", "Ni", "Ni"], "positions_angstrom": [[-3.793, 5.689, 5.5], [-3.793, 9.482, 5.5], [-3.793, 13.274, 5.5], [-0.0, 1.896, 5.5], [-0.0, 5.689, 5.5], [-0.0, 9.482, 5.5], [-0.0, 11.378, 6.658], [-3.793, 7.585, 6.658], [-3.793, 11.378, 6.658], [3.793, 7.585, 6.658], [-0.0, 3.792, 6.658], [-0.0, 7.585, 6.658], [-1.896, 5.689, 6.658], [-1.896, 9.482, 6.658], [-1.896, 13.275, 6.658], [-5.689, 9.482, 6.658], [1.896, 5.689, 6.658], [1.896, 9.482, 6.658], [-1.896, 3.793, 7.811], [-1.896, 7.586, 7.811], [-1.896, 11.378, 7.811], [-5.689, 7.586, 7.811], [1.896, 3.793, 7.811], [1.896, 7.586, 7.811], [-3.805, 5.648, 10.621], [-3.802, 9.494, 10.628], [-3.786, 13.244, 10.642], [0.022, 1.879, 10.626], [0.015, 5.718, 10.656], [-0.005, 9.437, 10.657], [0.011, 11.33, 11.809], [-3.818, 7.571, 11.759], [-3.803, 11.37, 11.821], [3.831, 7.557, 11.79], [-0.002, 3.802, 11.789], [-0.008, 7.583, 11.858], [-1.919, 5.683, 11.805], [-1.924, 9.466, 11.808], [-1.882, 13.229, 11.806], [-5.692, 9.481, 11.807], [1.907, 5.692, 11.814], [1.928, 9.454, 11.799], [-1.882, 3.782, 12.868], [-1.977, 7.58, 12.927], [-1.907, 11.362, 12.956], [-5.667, 7.559, 12.931], [1.888, 3.76, 12.95], [1.96, 7.57, 12.94], [-3.759, 8.087, 15.038], [-4.648, 10.322, 15.105], [2.04, 5.0, 15.12], [0.471, 3.194, 15.097], [-0.413, 5.415, 15.117], [-1.276, 7.652, 15.206], [-2.201, 9.866, 15.086], [-3.109, 12.116, 15.106], [-3.984, 14.356, 15.08], [1.124, 7.202, 15.187], [0.261, 9.436, 15.122], [-0.617, 11.67, 15.12], [-5.329, 6.292, 15.1], [-6.226, 8.566, 15.128], [2.705, 8.996, 15.084], [-1.975, 3.632, 15.203], [-2.855, 5.864, 15.08], [-3.984, 6.68, 17.106], [-4.87, 8.909, 17.116], [-5.768, 11.143, 17.132], [0.254, 1.777, 17.115], [-0.628, 4.004, 17.147], [-1.536, 6.225, 17.138], [-2.443, 8.474, 17.133], [-3.318, 10.7, 17.124], [-4.206, 12.933, 17.117], [0.922, 5.788, 17.137], [0.028, 8.025, 17.159], [-0.867, 10.247, 17.123], [-1.758, 12.487, 17.129], [-6.442, 7.129, 17.127], [2.498, 7.577, 17.141], [1.594, 9.799, 17.138], [-3.104, 4.455, 17.14], [-4.208, 5.275, 19.131], [-5.101, 7.506, 19.131], [-5.993, 9.738, 19.131], [0.03, 0.367, 19.131], [-0.862, 2.598, 19.131], [-1.754, 4.829, 19.131], [-2.647, 7.06, 19.131], [-3.539, 9.291, 19.131], [-4.432, 11.522, 19.131], [0.7, 4.383, 19.131], [-0.193, 6.614, 19.131], [-1.085, 8.845, 19.131], [-1.977, 11.076, 19.131], [-2.87, 13.307, 19.131], [2.262, 6.168, 19.131], [1.369, 8.399, 19.131], [0.477, 10.63, 19.131], [-3.762, 7.953, 21.132], [-4.655, 10.184, 21.132], [2.038, 4.829, 21.132], [0.477, 3.044, 21.132], [-0.416, 5.275, 21.132], [-1.308, 7.506, 21.132], [-2.2, 9.738, 21.132], [-3.093, 11.968, 21.132], [-3.985, 14.2, 21.132], [1.146, 7.06, 21.132], [0.254, 9.291, 21.132], [-0.639, 11.522, 21.132], [-5.324, 6.168, 21.132], [-6.216, 8.399, 21.132], [2.708, 8.845, 21.132], [-1.977, 3.49, 21.132], [-2.87, 5.722, 21.132]]}, "structure_relaxed_by_DFT": {"cell_angstrom": [[3.793, 7.586, 0.0], [-7.586, 7.586, 0.0], [0.0, 0.0, 26.632]], "elements": ["Sn", "Sn", "Sn", "Sn", "Sn", "Sn", "O", "O", "O", "O", "O", "O", "O", "O", "O", "O", "O", "O", "Sn", "Sn", "Sn", "Sn", "Sn", "Sn", "Sn", "Sn", "Sn", "Sn", "Sn", "Sn", "O", "O", "O", "O", "O", "O", "O", "O", "O", "O", "O", "O", "Sn", "Sn", "Sn", "Sn", "Sn", "Sn", "Ni", "Ni", "Ni", "Ni", "Ni", "Ni", "Ni", "Ni", "Ni", "Ni", "Ni", "Ni", "Ni", "Ni", "Ni", "Ni", "Ni", "Ni", "Ni", "Ni", "Ni", "Ni", "Ni", "Ni", "Ni", "Ni", "Ni", "Ni", "Ni", "Ni", "Ni", "Ni", "Ni", "Ni", "Ni", "Ni", "Ni", "Ni", "Ni", "Ni", "Ni", "Ni", "Ni", "Ni", "Ni", "Ni", "Ni", "Ni", "Ni", "Ni", "Ni", "Ni", "Ni", "Ni", "Ni", "Ni", "Ni", "Ni", "Ni", "Ni", "Ni", "Ni", "Ni", "Ni", "Ni", "Ni", "Ni", "Ni"], "positions_angstrom": [[-3.793, 5.689, 5.5], [-3.793, 9.482, 5.5], [-3.793, 13.274, 5.5], [-0.0, 1.896, 5.5], [-0.0, 5.689, 5.5], [-0.0, 9.482, 5.5], [-0.0, 11.378, 6.658], [-3.793, 7.585, 6.658], [-3.793, 11.378, 6.658], [3.793, 7.585, 6.658], [-0.0, 3.792, 6.658], [-0.0, 7.585, 6.658], [-1.896, 5.689, 6.658], [-1.896, 9.482, 6.658], [-1.896, 13.275, 6.658], [-5.689, 9.482, 6.658], [1.896, 5.689, 6.658], [1.896, 9.482, 6.658], [-1.896, 3.793, 7.811], [-1.896, 7.586, 7.811], [-1.896, 11.378, 7.811], [-5.689, 7.586, 7.811], [1.896, 3.793, 7.811], [1.896, 7.586, 7.811], [-3.802, 5.676, 10.395], [-3.805, 9.51, 10.407], [-3.796, 13.266, 10.422], [0.017, 1.89, 10.407], [0.013, 5.723, 10.42], [-0.003, 9.464, 10.408], [0.015, 11.36, 11.55], [-3.804, 7.593, 11.544], [-3.804, 11.387, 11.589], [3.819, 7.57, 11.577], [-0.004, 3.805, 11.553], [-0.014, 7.602, 11.583], [-1.91, 5.702, 11.566], [-1.912, 9.496, 11.562], [-1.88, 13.256, 11.57], [-5.69, 9.49, 11.577], [1.895, 5.706, 11.576], [1.916, 9.463, 11.554], [-1.891, 3.802, 12.662], [-1.947, 7.612, 12.704], [-1.9, 11.384, 12.748], [-5.668, 7.569, 12.734], [1.889, 3.772, 12.751], [1.94, 7.588, 12.731], [-3.761, 8.078, 14.904], [-4.658, 10.314, 14.954], [2.04, 4.964, 14.963], [0.472, 3.176, 14.942], [-0.416, 5.402, 14.971], [-1.3, 7.636, 15.017], [-2.207, 9.862, 14.925], [-3.096, 12.098, 14.949], [-3.99, 14.334, 14.94], [1.131, 7.188, 15.005], [0.252, 9.418, 14.982], [-0.634, 11.652, 14.953], [-5.33, 6.292, 14.943], [-6.22, 8.533, 14.968], [2.706, 8.97, 14.935], [-1.979, 3.617, 15.023], [-2.87, 5.846, 14.943], [-3.981, 6.682, 16.96], [-4.867, 8.913, 16.964], [-5.768, 11.141, 16.989], [0.252, 1.776, 16.952], [-0.623, 4.007, 16.99], [-1.532, 6.223, 16.982], [-2.445, 8.48, 16.976], [-3.318, 10.7, 16.972], [-4.202, 12.931, 16.956], [0.919, 5.788, 16.974], [0.028, 8.029, 16.993], [-0.862, 10.246, 16.971], [-1.758, 12.491, 16.977], [-6.444, 7.128, 16.984], [2.502, 7.575, 16.992], [1.592, 9.797, 16.979], [-3.109, 4.463, 16.977], [-4.205, 5.287, 18.995], [-5.098, 7.518, 18.995], [-5.99, 9.749, 18.995], [0.034, 0.378, 18.995], [-0.859, 2.609, 18.995], [-1.751, 4.84, 18.995], [-2.644, 7.072, 18.995], [-3.536, 9.303, 18.995], [-4.428, 11.534, 18.995], [0.703, 4.394, 18.995], [-0.19, 6.625, 18.995], [-1.082, 8.856, 18.995], [-1.974, 11.088, 18.995], [-2.867, 13.319, 18.995], [2.265, 6.179, 18.995], [1.372, 8.41, 18.995], [0.48, 10.641, 18.995], [-3.759, 7.964, 20.996], [-4.652, 10.195, 20.996], [2.042, 4.84, 20.996], [0.48, 3.056, 20.996], [-0.412, 5.287, 20.996], [-1.305, 7.518, 20.996], [-2.197, 9.749, 20.996], [-3.09, 11.98, 20.996], [-3.982, 14.211, 20.996], [1.149, 7.072, 20.996], [0.257, 9.303, 20.996], [-0.636, 11.534, 20.996], [-5.321, 6.179, 20.996], [-6.213, 8.41, 20.996], [2.711, 8.856, 20.996], [-1.974, 3.502, 20.996], [-2.867, 5.733, 20.996]]}, "notes_on_the_results": {"known_limit": "The size of a negative barrier is unsure. Such a value says only that this method finds no barrier, with r²SCAN+rVV10's Fermi level above even HSE06's bulk conduction edge. Electrons can then enter the ceramic and bend its bands over 1 to 3 nm, so the value depends on the depth at which it's read, which here is the middle of a thin slab. On TiO₂ and titanates, and less so on NaTaO₃ and WO₃, a negative value may come more from the line-up than from bending, as it depends on which atoms place the edge. Which atoms place the edge correctly wasn't established.", "warnings": ["With so narrow a gap in HSE06, the slab probably has next to none in r²SCAN, so the barrier means little.", "The ceramic itself would cleave for less than the work of adhesion, at 0.51 J/m².", "By PET-MAD's energies of known phases, these two would react, by 0.12 eV an atom. This is their contact before any new phase has grown."]}, "run_times": ["search of a film's placings with PET-MAD (116 atoms): 54 s on 16 vCPUs (AMD EPYC).", "r²SCAN+rVV10 relaxation of a slab (116 atoms): 788 s on 60 vCPUs (Intel Xeon).", "r²SCAN+rVV10 relaxation of a slab, 4 runs (48 to 68 atoms): 42 to 359 s each on 16 vCPUs (Intel Xeon).", "r²SCAN+rVV10 levels of a slab (116 atoms): 160 s on 60 vCPUs (Intel Xeon)."]}